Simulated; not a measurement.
{"formula": "Ag2AuSbSe4", "space_group": "I-4", "property": "optical response and colour of a metal", "method": {"name": "r²SCAN+rVV10", "program": "dft", "known_error": "In our tests on 21 metals, its reflectance near 633 nm missed the measured one by 4 percentage points in the median, but by 19 to 28 in copper, TiN and AuAl₂, and in an earlier test by 38 in VN."}, "notes": ["The spectrum is that of independent particles, without local fields or spin–orbit coupling. The free electrons' damping isn't calculated, but taken as 0.1 eV. The transitions between bands are smeared by 0.1 eV, and their lifetimes, which would smooth peaks and dips, are left out.", "A reflectance is a flat surface's at normal incidence, and the colour is that of its mirror reflection in daylight. They and ε are means over polarisations. The film is free-standing and has that mean ε, and the sunlight is AM1.5G. The sphere is far smaller than the wavelength, and a value for a range is a mean over photon energy. The dip is the lowest clear local minimum from 390 to 750 nm, and its place is only rough.", "r²SCAN+rVV10 puts the filled d bands of Ag too high, so any transitions from them begin too low, in a true metal by some tenths of an eV.", "The remaining notes are on the crystal's structure and ground state.", "r²SCAN+rVV10 puts Cu's and Ag's filled d levels too high, so such a compound's gap is typically 0.6 to 1.1 eV too narrow, and can close."], "caution": "Some of these results are doubtful; see the notes after them.", "structure": {"cell": {"a": 6.027, "c": 11.864}, "sites": [["Ag", "2a", 0, 0, 0], ["Ag", "2c", 0, 0.5, 0.25], ["Au", "2b", 0, 0, 0.5], ["Sb", "2d", 0, 0.5, 0.75], ["Se", "8g", 0.24, 0.2536, 0.6247]], "relaxed_in": "r²SCAN+rVV10", "starting_structure": "a calculated one from the Alexandria database"}, "values": {"unscreened_plasma_energy_of_free_electrons_eV": null, "polarisation_of_plasmon_and_onset": "none, as they are those of the mean ε", "lowest_plasmon_eV": null, "interband_onset_eV": null, "reflectance_percent": {"450 nm": 37, "550 nm": 31, "633 nm": 26, "650 nm": 25}, "permittivity_at_633_nm": {"ε1": 8.1, "ε2": 3.4}, "dip_in_reflectance": {"wavelength_nm": 740, "reflectance_percent": 23}, "interband_ε2": {"0.5 eV": 9.8, "0.75 eV": 16, "1 eV": 14, "1.25 eV": 7.9, "1.5 eV": 5.3, "2 eV": 3.5, "3 eV": 9.1, "5 eV": 5.4}, "colour_CIELAB": {"L*": 62, "a*": -3, "b*": -8, "C*": 9}, "sunlight_absorbed_by_an_opaque_piece_percent": 68, "daylight_through_a_10_nm_film_percent": 54, "width_of_hyperbolic_range_eV": 0.0, "absorption_of_a_small_sphere_in_water_um2_per_um3": {"400 to 700 nm": 10, "700 to 1350 nm": 7.4}, "mean_interband_ε2_from_800_to_2500_nm": 11}, "ground_state": {"method": "r²SCAN+rVV10", "program": "dft", "energy_above_hull_meV_per_atom": 124, "magnetic_order": "none"}, "notes_on_the_results": {"notes": ["In this method it is a semimetal, whose few free carriers depend on how the Fermi level is smeared. Their plasma energy comes out about 0.2 eV, which is too rough to count as a value, and the plasmon gets none either.", "Up to 8 eV, the mean ε₂ of the transitions between bands has local peaks of 16 at 0.8 eV, 10 at 2.7 eV, 8.2 at 3.9 eV and 7.3 at 6.2 eV. It is already over 1 at 0.3 eV, the lowest energy that is looked at, so no onset is given.", "At 633 nm, depending on the polarisation, it reflects 24% across c and 28% along c, a contrast of 3 points by the unrounded values.", "Between 0.5 and 5 eV, a small sphere of it in water absorbs with its most prominent peak at 4.44 eV, where its cross-section for each volume is 44 μm² per μm³ and ε is 0.97 + 5.5i for the polarisation that absorbs most. The sphere's plasmon needs ε₁ near −3.5 and a small ε₂."]}, "run_times": {"this_property": ["r²SCAN+rVV10 single point with independent-particle optics (8 atoms, 245 k-points, 129 bands, k·p interpolation between the k-points): 84 s on 4 vCPUs (AMD EPYC)."]}}